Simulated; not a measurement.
{"formula": "La2Mo2O9", "space_group": "P1", "property": "infrared spectrum", "method": {"name": "r²SCAN, from the harmonic vibrations at Γ and the Born charges", "program": "dft", "known_error": "In our tests of r²SCAN on 200 measured infrared and Raman lines of 41 crystals, half of the frequencies were within 1.6% and nine in ten within 7%, soft ones worst, but no intensity was compared with a measurement."}, "notes": ["By symmetry, the optical modes are 75A, seen in both Raman and infrared spectra.", "Only a few kinds of bond are examined in naming a mode's motion, so it may also stretch others.", "The lines are at their harmonic, transverse frequencies. Stability away from Γ wasn't calculated. Intensities are areas, averaged over directions and for a mole of the formula as it's written. A relative one has the largest as 100. Only the main shares of the kinetic energy are given.", "The remaining notes are on the crystal's structure and ground state.", "In a wide-gap oxide of Ti, V, Nb, Ta, Mo or W, the gap in r²SCAN is typically 0 to 15% below the measured edge of absorption, by our tests."], "caution": "Some of these results are doubtful; see the notes after them.", "values": {"infrared_active_lines": 75, "strongest_line_cm-1": 752, "its_intensity_km_per_mol": 816, "total_intensity_km_per_mol": 13358, "highest_polar_longitudinal_frequency_cm-1": 964, "lines": [{"frequency_cm-1": 59, "symmetry": "A", "relative_intensity": 4, "raman_active": true, "kinetic_energy": "O 37%, La 31%, Mo 31%"}, {"frequency_cm-1": 65, "symmetry": "A", "relative_intensity": 8, "raman_active": true, "kinetic_energy": "La 59%, O 32%"}, {"frequency_cm-1": 73, "symmetry": "A", "relative_intensity": 5, "raman_active": true, "kinetic_energy": "La 69%, Mo 18%"}, {"frequency_cm-1": 80, "symmetry": "A", "relative_intensity": 4, "raman_active": true, "kinetic_energy": "La 67%, Mo 17%, O 16%"}, {"frequency_cm-1": 84, "symmetry": "A", "relative_intensity": 4, "raman_active": true, "kinetic_energy": "La 40%, O 34%, Mo 26%"}, {"frequency_cm-1": 87, "symmetry": "A", "relative_intensity": 4, "raman_active": true, "kinetic_energy": "La 56%, O 29%"}, {"frequency_cm-1": 92, "symmetry": "A", "relative_intensity": 19, "raman_active": true, "kinetic_energy": "La 65%, O 27%"}, {"frequency_cm-1": 96, "symmetry": "A", "relative_intensity": 5, "raman_active": true, "kinetic_energy": "Mo 34%, La 34%, O 31%"}, {"frequency_cm-1": 99, "symmetry": "A", "relative_intensity": 8, "raman_active": true, "kinetic_energy": "O 40%, Mo 31%, La 29%"}, {"frequency_cm-1": 107, "symmetry": "A", "relative_intensity": 0, "raman_active": true, "kinetic_energy": "O 54%, Mo 30%, La 16%"}, {"frequency_cm-1": 110, "symmetry": "A", "relative_intensity": 2, "raman_active": true, "kinetic_energy": "La 67%, Mo 17%, O 16%"}, {"frequency_cm-1": 112, "symmetry": "A", "relative_intensity": 10, "raman_active": true, "kinetic_energy": "La 71%, O 16%"}, {"frequency_cm-1": 118, "symmetry": "A", "relative_intensity": 14, "raman_active": true, "kinetic_energy": "La 42%, O 41%, Mo 18%"}, {"frequency_cm-1": 129, "symmetry": "A", "relative_intensity": 21, "raman_active": true, "kinetic_energy": "La 41%, O 38%, Mo 21%"}, {"frequency_cm-1": 136, "symmetry": "A", "relative_intensity": 13, "raman_active": true, "kinetic_energy": "O 55%, Mo 33%"}, {"frequency_cm-1": 140, "symmetry": "A", "relative_intensity": 13, "raman_active": true, "kinetic_energy": "O 35%, Mo 34%, La 31%"}, {"frequency_cm-1": 144, "symmetry": "A", "relative_intensity": 23, "raman_active": true, "kinetic_energy": "O 53%, La 25%, Mo 22%"}, {"frequency_cm-1": 147, "symmetry": "A", "relative_intensity": 8, "raman_active": true, "kinetic_energy": "O 51%, La 25%, Mo 24%"}, {"frequency_cm-1": 156, "symmetry": "A", "relative_intensity": 13, "raman_active": true, "kinetic_energy": "La 44%, O 41%, Mo 16%"}, {"frequency_cm-1": 160, "symmetry": "A", "relative_intensity": 15, "raman_active": true, "kinetic_energy": "O 46%, La 31%, Mo 23%"}, {"frequency_cm-1": 165, "symmetry": "A", "relative_intensity": 10, "raman_active": true, "kinetic_energy": "O 48%, Mo 30%, La 22%"}, {"frequency_cm-1": 173, "symmetry": "A", "relative_intensity": 23, "raman_active": true, "kinetic_energy": "O 57%, La 30%"}, {"frequency_cm-1": 177, "symmetry": "A", "relative_intensity": 3, "raman_active": true, "kinetic_energy": "O 60%, Mo 23%, La 18%"}, {"frequency_cm-1": 181, "symmetry": "A", "relative_intensity": 6, "raman_active": true, "kinetic_energy": "O 58%, La 25%, Mo 17%"}, {"frequency_cm-1": 188, "symmetry": "A", "relative_intensity": 7, "raman_active": true, "kinetic_energy": "O 63%, Mo 22%, La 15%"}, {"frequency_cm-1": 190, "symmetry": "A", "relative_intensity": 3, "raman_active": true, "kinetic_energy": "O 60%, Mo 26%"}, {"frequency_cm-1": 199, "symmetry": "A", "relative_intensity": 3, "raman_active": true, "kinetic_energy": "O 74%"}, {"frequency_cm-1": 202, "symmetry": "A", "relative_intensity": 2, "raman_active": true, "kinetic_energy": "O 81%"}, {"frequency_cm-1": 215, "symmetry": "A", "relative_intensity": 6, "raman_active": true, "kinetic_energy": "O 67%, Mo 19%"}, {"frequency_cm-1": 229, "symmetry": "A", "relative_intensity": 6, "raman_active": true, "kinetic_energy": "O 83%"}, {"frequency_cm-1": 239, "symmetry": "A", "relative_intensity": 4, "raman_active": true, "kinetic_energy": "O 90%"}, {"frequency_cm-1": 240, "symmetry": "A", "relative_intensity": 5, "raman_active": true, "kinetic_energy": "O 73%, Mo 17%"}, {"frequency_cm-1": 250, "symmetry": "A", "relative_intensity": 1, "raman_active": true, "kinetic_energy": "O 94%"}, {"frequency_cm-1": 264, "symmetry": "A", "relative_intensity": 3, "raman_active": true, "kinetic_energy": "O 93%"}, {"frequency_cm-1": 268, "symmetry": "A", "relative_intensity": 27, "raman_active": true, "kinetic_energy": "O 88%"}, {"frequency_cm-1": 272, "symmetry": "A", "relative_intensity": 9, "raman_active": true, "kinetic_energy": "O 84%"}, {"frequency_cm-1": 281, "symmetry": "A", "relative_intensity": 8, "raman_active": true, "kinetic_energy": "O 91%"}, {"frequency_cm-1": 304, "symmetry": "A", "relative_intensity": 18, "raman_active": true, "kinetic_energy": "O 92%"}, {"frequency_cm-1": 311, "symmetry": "A", "relative_intensity": 57, "raman_active": true, "kinetic_energy": "O 77%, Mo 20%"}, {"frequency_cm-1": 315, "symmetry": "A", "relative_intensity": 15, "raman_active": true, "kinetic_energy": "O 94%"}, {"frequency_cm-1": 322, "symmetry": "A", "relative_intensity": 12, "raman_active": true, "kinetic_energy": "O 84%"}, {"frequency_cm-1": 328, "symmetry": "A", "relative_intensity": 70, "raman_active": true, "kinetic_energy": "O 73%, Mo 23%"}, {"frequency_cm-1": 337, "symmetry": "A", "relative_intensity": 15, "raman_active": true, "kinetic_energy": "O 93%"}, {"frequency_cm-1": 342, "symmetry": "A", "relative_intensity": 1, "raman_active": true, "kinetic_energy": "O 93%"}, {"frequency_cm-1": 346, "symmetry": "A", "relative_intensity": 14, "raman_active": true, "kinetic_energy": "O 88%"}, {"frequency_cm-1": 353, "symmetry": "A", "relative_intensity": 8, "raman_active": true, "kinetic_energy": "O 88%"}, {"frequency_cm-1": 361, "symmetry": "A", "relative_intensity": 10, "raman_active": true, "kinetic_energy": "O 89%"}, {"frequency_cm-1": 366, "symmetry": "A", "relative_intensity": 6, "raman_active": true, "kinetic_energy": "O 90%"}, {"frequency_cm-1": 370, "symmetry": "A", "relative_intensity": 18, "raman_active": true, "kinetic_energy": "O 87%"}, {"frequency_cm-1": 391, "symmetry": "A", "relative_intensity": 11, "raman_active": true, "kinetic_energy": "O 89%"}, {"frequency_cm-1": 395, "symmetry": "A", "relative_intensity": 33, "raman_active": true, "kinetic_energy": "O 79%, Mo 20%"}, {"frequency_cm-1": 410, "symmetry": "A", "relative_intensity": 9, "raman_active": true, "kinetic_energy": "O 92%"}, {"frequency_cm-1": 431, "symmetry": "A", "relative_intensity": 12, "raman_active": true, "kinetic_energy": "O 89%"}, {"frequency_cm-1": 449, "symmetry": "A", "relative_intensity": 17, "raman_active": true, "kinetic_energy": "O 97%"}, {"frequency_cm-1": 468, "symmetry": "A", "relative_intensity": 8, "raman_active": true, "kinetic_energy": "O 98%"}, {"frequency_cm-1": 478, "symmetry": "A", "relative_intensity": 33, "raman_active": true, "kinetic_energy": "O 95%"}, {"frequency_cm-1": 490, "symmetry": "A", "relative_intensity": 23, "raman_active": true, "kinetic_energy": "O 97%"}, {"frequency_cm-1": 513, "symmetry": "A", "relative_intensity": 18, "raman_active": true, "kinetic_energy": "O 97%"}, {"frequency_cm-1": 563, "symmetry": "A", "relative_intensity": 65, "raman_active": true, "kinetic_energy": "O 93%", "motion": "stretches Mo–O"}, {"frequency_cm-1": 596, "symmetry": "A", "relative_intensity": 54, "raman_active": true, "kinetic_energy": "O 96%", "motion": "stretches Mo–O"}, {"frequency_cm-1": 668, "symmetry": "A", "relative_intensity": 95, "raman_active": true, "kinetic_energy": "O 84%, Mo 15%", "motion": "stretches Mo–O"}, {"frequency_cm-1": 676, "symmetry": "A", "relative_intensity": 93, "raman_active": true, "kinetic_energy": "O 81%, Mo 18%", "motion": "stretches Mo–O"}, {"frequency_cm-1": 733, "symmetry": "A", "relative_intensity": 68, "raman_active": true, "kinetic_energy": "O 81%, Mo 19%", "motion": "stretches Mo–O"}, {"frequency_cm-1": 743, "symmetry": "A", "relative_intensity": 26, "raman_active": true, "kinetic_energy": "O 86%", "motion": "stretches Mo–O"}, {"frequency_cm-1": 752, "symmetry": "A", "relative_intensity": 100, "raman_active": true, "kinetic_energy": "O 82%, Mo 18%", "motion": "stretches Mo–O"}, {"frequency_cm-1": 762, "symmetry": "A", "relative_intensity": 69, "raman_active": true, "kinetic_energy": "O 78%, Mo 21%", "motion": "stretches Mo–O"}, {"frequency_cm-1": 780, "symmetry": "A", "relative_intensity": 95, "raman_active": true, "kinetic_energy": "O 83%, Mo 17%", "motion": "stretches Mo–O"}, {"frequency_cm-1": 815, "symmetry": "A", "relative_intensity": 34, "raman_active": true, "kinetic_energy": "O 81%, Mo 19%", "motion": "stretches Mo–O"}, {"frequency_cm-1": 824, "symmetry": "A", "relative_intensity": 17, "raman_active": true, "kinetic_energy": "O 82%, Mo 18%", "motion": "stretches Mo–O"}, {"frequency_cm-1": 850, "symmetry": "A", "relative_intensity": 64, "raman_active": true, "kinetic_energy": "O 94%", "motion": "stretches Mo–O"}, {"frequency_cm-1": 856, "symmetry": "A", "relative_intensity": 28, "raman_active": true, "kinetic_energy": "O 93%", "motion": "stretches Mo–O"}, {"frequency_cm-1": 861, "symmetry": "A", "relative_intensity": 33, "raman_active": true, "kinetic_energy": "O 87%", "motion": "stretches Mo–O"}, {"frequency_cm-1": 888, "symmetry": "A", "relative_intensity": 33, "raman_active": true, "kinetic_energy": "O 88%", "motion": "stretches Mo–O"}, {"frequency_cm-1": 898, "symmetry": "A", "relative_intensity": 20, "raman_active": true, "kinetic_energy": "O 93%", "motion": "stretches Mo–O"}, {"frequency_cm-1": 953, "symmetry": "A", "relative_intensity": 17, "raman_active": true, "kinetic_energy": "O 97%", "motion": "stretches Mo–O"}]}, "structure": {"cell": {"a": 7.049, "b": 7.21, "c": 7.323, "alpha": 93.56, "beta": 90.48, "gamma": 88.6}, "sites": [["La", "1a", 0, 0, 0], ["La", "1a", 0.2243, 0.4189, 0.3032], ["La", "1a", 0.5139, 0.2349, 0.8321], ["La", "1a", 0.744, 0.7601, 0.5812], ["Mo", "1a", 0.0463, 0.4173, 0.7728], ["Mo", "1a", 0.1914, 0.9126, 0.4744], ["Mo", "1a", 0.5294, 0.7876, 0.0215], ["Mo", "1a", 0.7017, 0.2966, 0.3609], ["O", "1a", 0.0478, 0.0057, 0.6553], ["O", "1a", 0.1965, 0.3296, 0.9676], ["O", "1a", 0.212, 0.0704, 0.3015], ["O", "1a", 0.2578, 0.3506, 0.6272], ["O", "1a", 0.3657, 0.681, 0.1657], ["O", "1a", 0.3533, 0.9614, 0.9479], ["O", "1a", 0.4094, 0.8444, 0.5642], ["O", "1a", 0.5364, 0.256, 0.1753], ["O", "1a", 0.5798, 0.5974, 0.8576], ["O", "1a", 0.5673, 0.4993, 0.4459], ["O", "1a", 0.6667, 0.1195, 0.5116], ["O", "1a", 0.7178, 0.8383, 0.1839], ["O", "1a", 0.7033, 0.9432, 0.8522], ["O", "1a", 0.8563, 0.2843, 0.8597], ["O", "1a", 0.9132, 0.2711, 0.2247], ["O", "1a", 0.9069, 0.4335, 0.5476], ["O", "1a", 1.02, 0.6583, 0.8346], ["O", "1a", 1.0519, 0.7246, 0.3853]], "relaxed_in": "r²SCAN", "starting_structure": "a calculated one from the Materials Project"}, "ground_state": {"method": "r²SCAN", "program": "dft", "energy_above_hull_meV_per_atom": 18, "magnetic_order": "none"}, "notes_on_the_results": {"notes": ["The second strongest line, at 668 cm⁻¹, is 95% as strong as the strongest, so a small error could make them change places.", "The Born charges, as means over directions and each element's atoms, are 4.70 for La, 5.15 for Mo and −2.19 for O. A line's dipole needn't follow from the mean Born charges, since their principal values run from 4.07 to 5.94 for La, from 3.62 to 7.58 for Mo and from −4.93 to −0.67 for O.", "The remaining notes are on the crystal's structure and ground state.", "The crystal's relaxation moved far from the starting structure.", "Another structure of this formula, one built by analogy in space group P-1, lies 18 meV per atom below the crystal."]}, "run_times": {"this_property": ["r²SCAN DFPT Γ-point phonons, permittivity and Born charges with their ground state (26 atoms, 36 k-points, further k-points of its own for the field's response): 2.7 min on 16 vCPUs (Intel Xeon)."]}}